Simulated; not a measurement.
{"formula": "Ba2ScAlS5", "space_group": "Cmc2_1", "property": "electric field gradients and quadrupole couplings", "method": {"name": "r²SCAN+rVV10", "program": "dft", "known_error": "In our tests on 74 crystals, 83 quadrupole couplings of various elements lay typically 10% from the measured ones, and within 25% four times in five, though small ones can be far off."}, "notes": ["The gradients are for atoms at rest. Vzz is the tensor's principal value of largest size. A coupling is the size of eQVzz/h, for the isotope's tabulated quadrupole moment Q (Stone, IAEA, INDC(NDS)-0833, 2021). A site's number counts its element's sites in the structure's order.", "The remaining notes are on the crystal's structure and ground state.", "The gap in r²SCAN+rVV10 is typically 20 to 30% too narrow, by our tests."], "caution": "Some of these results are doubtful; see the notes after them.", "structure": {"cell": {"a": 3.941, "b": 17.802, "c": 12.74}, "sites": [["Ba", "4a", 0, 0.119, 0], ["Ba", "4a", 0, 0.1318, 0.3665], ["Sc", "4a", 0, 0.2084, 0.6605], ["Al", "4a", 0, 0.438, 0.2506], ["S", "4a", 0, 0.0507, 0.654], ["S", "4a", 0, 0.2945, 0.0309], ["S", "4a", 0, 0.3148, 0.3021], ["S", "4a", 0, 0.3452, 0.6802], ["S", "4a", 0, 0.4995, 0.4004]], "relaxed_in": "r²SCAN+rVV10", "starting_structure": "a calculated one from the Alexandria database"}, "values": {"sites": {"Ba1": {"Vzz_1e21_V_per_m2": -10.8, "asymmetry": 0.1, "isotope": "137Ba", "quadrupole_coupling_size_MHz": 61.5, "highest_NQR_line_MHz": 30.8}, "Ba2": {"Vzz_1e21_V_per_m2": 2.24, "asymmetry": 0.32, "isotope": "137Ba", "quadrupole_coupling_size_MHz": 12.8, "highest_NQR_line_MHz": 6.51}, "Sc": {"Vzz_1e21_V_per_m2": 1.45, "asymmetry": 0.5, "isotope": "45Sc", "quadrupole_coupling_size_MHz": 7.69, "highest_NQR_line_MHz": 1.6}, "Al": {"Vzz_1e21_V_per_m2": -1.53, "asymmetry": 0.69, "Vzz_axis": "towards a neighbouring S", "isotope": "27Al", "quadrupole_coupling_size_MHz": 5.41, "highest_NQR_line_MHz": 1.51}, "S1": {"Vzz_1e21_V_per_m2": 7.43, "asymmetry": 0.18, "isotope": "33S", "quadrupole_coupling_size_MHz": 12.5, "highest_NQR_line_MHz": 6.27}, "S2": {"Vzz_1e21_V_per_m2": 2.21, "asymmetry": 0.97, "isotope": "33S", "quadrupole_coupling_size_MHz": 3.71, "highest_NQR_line_MHz": 2.12}, "S3": {"Vzz_1e21_V_per_m2": 2.85, "asymmetry": 0.72, "isotope": "33S", "quadrupole_coupling_size_MHz": 4.78, "highest_NQR_line_MHz": 2.59}, "S4": {"Vzz_1e21_V_per_m2": -1.49, "asymmetry": 0.91, "isotope": "33S", "quadrupole_coupling_size_MHz": 2.49, "highest_NQR_line_MHz": 1.41}, "S5": {"Vzz_1e21_V_per_m2": 5.88, "asymmetry": 0.26, "isotope": "33S", "quadrupole_coupling_size_MHz": 9.87, "highest_NQR_line_MHz": 4.99}}}, "ground_state": {"method": "r²SCAN+rVV10", "program": "dft", "energy_above_hull_meV_per_atom": 21, "magnetic_order": "none"}, "notes_on_the_results": {"notes": ["By Löwdin's projections, Al's p orbital along the axis of Vzz holds 0.56 electrons, and the two across it 0.54 each on average. These counts move charge from anions to cations, so they compare only between sites with like neighbours, and to about 0.03 electron. In our tests an imbalance of under 0.2 electron followed the gradient poorly.", "Where the asymmetry is near 1, Vzz's sign and axis say little."]}, "run_times": {"this_property": ["r²SCAN+rVV10 single point with electric field gradients (18 atoms, 120 k-points): 16 s on 16 vCPUs (AMD EPYC).", "r²SCAN+rVV10 single point (18 atoms, 120 k-points): 15 s on 16 vCPUs (AMD EPYC).", "Together these used 8.3 vCPU-minutes."]}}